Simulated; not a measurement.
{"formula": "Zn2GeSiN4", "space_group": "P2_1", "property": "point defect", "of": {"defect": "Al on Si's site"}, "method": {"name": "HSE06 supercell at one k-point, with the atoms held where r²SCAN left them after a search in PBEsol, and corrected for its size", "program": "VASP 6.6.1, with our DFT code for the band gap and the permittivities, and pydefect 0.10.1 for the correction", "known_error": "Only two deep acceptors' levels were checked, which were 0.06 and 0.13 eV deeper than measured; it binds localised holes less deeply than our study in r²SCAN, by up to 2 eV in the widest gaps."}, "notes": ["Charges from +1 to −1 were calculated, in a supercell of 64 atoms whose images lie 9.7 Å apart. There, at one mean-value k-point, away from Γ, VASP relaxed eight defect structures with PBEsol, and then, with r²SCAN, the best at each charge that the defect held. A relaxation stops, often at its first step in the second functional, once it is predicted to gain under 4 meV more in the first or 8 meV in the second, and that gain is counted. One that runs out of steps may have up to 50 meV left. The size correction (after Kumagai and Oba) uses a static permittivity of 9.3 to 10.1 by axis.", "Only the nearest neighbours are listed, so longer bonds may be left out.", "The remaining notes are on the crystal's structure and ground state.", "The gap in r²SCAN is typically 20 to 30% too narrow, by our tests."], "caution": "Some of these results are doubtful; see the notes after them.", "structure": {"cell": {"a": 5.343, "b": 5.098, "c": 6.342, "beta": 90.25}, "sites": [["Zn", "2a", 0.0787, 0, 0.3721], ["Zn", "2a", 0.4106, 0.5009, 0.8788], ["Ge", "2a", 0.4245, 0.503, 0.3704], ["Si", "2a", 0.0742, -0.0011, 0.8786], ["N", "2a", 0.0573, 0.3423, 0.9035], ["N", "2a", 0.091, 0.4007, 0.3482], ["N", "2a", 0.3864, 0.8991, 0.8603], ["N", "2a", 0.4361, 0.8653, 0.3879]], "relaxed_in": "r²SCAN", "starting_structure": "a calculated one from the Materials Project"}, "values": {"host_band_gap_eV": 4.16, "stable_charges": [0, -1], "further_charges_may_be_stable": true, "transition_levels": [{"charges": "0/-1", "above_valence_band_eV": 0.54, "below_conduction_band_eV": 3.62}]}, "ground_state": {"method": "r²SCAN", "program": "our DFT code", "energy_above_hull_meV_per_atom": 6, "magnetic_order": "none"}, "notes_on_the_results": {"notes": ["VASP then ran HSE06 on three of the defect's structures and on the perfect cell, with the atoms held. Those are the states that were stable in r²SCAN or might become so, and the hybrid hasn't tested any other charge. The valence-band top is the perfect cell's highest level, moved by r²SCAN's step from its k-point to the true top, and the gap of 4.2 eV is HSE06's by our DFT code.", "As the Fermi level rises through the gap, the defect's charge goes from 0 to −1. (0/−1) lies 0.54 eV above the valence-band top and 3.62 eV below the conduction-band bottom. No positive state was found to be stable in the gap (but no starting structure put a second hole into the first one's distortion).", "Counting from the valence-band top, the study from r²SCAN's energies, in the same gap, has (0/−1) at 0.69 eV. That study's energy at a charge of 0 isn't plain r²SCAN's, whose self-interaction tends to spread a carrier. The trapped hole's energy is taken from its orbital, as calculated in the same structure without that carrier.", "At a charge of −1, it has 4 N at 1.85 Å, where Si had 4 N at 1.75 Å. At a charge of 0, with one unpaired electron and 52% of the atoms' spin on one N, it has 4 N at 1.84 to 1.90 Å, where Si had 4 N at 1.75 Å.", "With self-interaction taken out, the study in r²SCAN traps a hole 0.69 eV from the valence-band top, at a charge of 0. Methods can differ by half an eV or more on such a carrier, even on one structure.", "HSE06 often makes so wide a gap too narrow, by a few tenths of an eV or, in the widest, by over 2 eV, so levels may lie further from one edge or both than is given, and one just inside the true gap may be missed."]}, "run_times": {"this_property": ["Our DFT code, r²SCAN single point (16 atoms, 54 k-points): 17 s on 4 vCPUs (Intel Xeon Platinum 8259CL).", "Our DFT code, HSE06 single point with band energies (16 atoms, 36 k-points, bands at 3 k-points): 67 s on 16 vCPUs (Intel Xeon).", "Our DFT code, r²SCAN single point with band energies (16 atoms, 108 k-points, bands at 4 k-points): 25 s on 4 vCPUs (Intel Xeon 6975P-C).", "Our DFT code, r²SCAN DFPT Γ-point phonons, permittivity and Born charges with their ground state (16 atoms, 54 k-points, further k-points of its own for the field's response): 1.7 min on 4 vCPUs (Intel Xeon 6975P-C).", "pydefect, finite-size charge corrections, 11 runs: 1 to 3 s each on 4 vCPUs, summing to 22 s.", "Its runs, timed or not, include those on the perfect crystal, and the semilocal search for the defect's structures."]}}